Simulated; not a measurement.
{"formula": "Rb2Pb(SeO4)2", "space_group": "R-3m", "property": "refractive index and optical absorption", "method": {"name": "r²SCAN with spin–orbit coupling, by independent particles, with the shift that would give HSE06's gap without the coupling, and without excitons, local fields or phonons", "program": "dft", "known_error": "In our tests it missed 15 measured gaps of compounds of Tl, Pb or Bi by 0.4 eV on average, mostly too low, and eight refractive indices were 4% too high."}, "notes": ["Each transition is smeared by 0.1 eV, which limits how well an onset is placed.", "The remaining notes are on the crystal's structure and ground state.", "The gap in r²SCAN is typically 20 to 30% too narrow, by our tests.", "With spin–orbit coupling a gap in r²SCAN is usually too narrow, so it needn't be nearer the real one than the gap without."], "values": {"refractive_index_at_long_wavelengths": 1.8, "electronic_permittivity": 3.24, "refractive_index_at_589_nm": 1.83, "refractive_index_at_589_nm_by_polarisation": {"across c": 1.83, "along c": 1.84}, "birefringence_at_long_wavelengths": 0.009, "birefringence_at_589_nm": 0.007, "abbe_number": 36, "onset_of_direct_absorption_at_1_per_μm_eV": 5.26, "onset_above_band_gap_eV": 0.36, "onset_of_direct_absorption_at_10_per_μm_eV": 5.27, "direct_absorption_at_589_nm_per_μm": 0, "efficiency_of_an_ideal_solar_cell_0.5_μm_thick_by_direct_absorption_percent": 0.0}, "structure": {"cell": {"a": 5.783, "c": 21.987}, "sites": [["Rb", "6c", 0, 0, 0.1988], ["Pb", "3a", 0, 0, 0], ["Se", "6c", 0, 0, 0.3975], ["O", "6c", 0, 0, 0.3232], ["O", "18h", 0.1556, 0.8444, 0.5771]], "relaxed_in": "r²SCAN", "starting_structure": "a calculated one from the Materials Cloud three-dimensional crystals database, as copied in the data set Massive Atomic Diversity"}, "ground_state": {"method": "r²SCAN", "program": "dft", "energy_above_hull_meV_per_atom": 0, "magnetic_order": "none"}, "notes_on_the_results": {"notes": ["Every transition is moved up by 0.95 eV, which without the coupling would make the least direct gap 5.68 eV, as in HSE06. The coupling narrows r²SCAN's least direct gap by 0.43 eV, to 4.31 eV, which the shift makes 5.26 eV. It narrows r²SCAN's band gap by 0.37 eV, and the same change turns the 5.27 eV in HSE06 into 4.90 eV.", "Up to 12 eV, the mean ε₂, smoothed, has 5 peaks, of which the lowest in energy and the most prominent are 1.9 at 5.4 eV, 3.4 at 6.6 eV, 3.0 at 8.2 eV and 3.6 at 10.1 eV.", "Without the coupling, by the same functional and shift, absorption would reach 1 per μm at 5.68 eV, which is 0.41 eV above its band gap of 5.27 eV; the index at 589 nm would be 1.81; the Abbe number would be 40.8; a film's efficiency would be 0.0%."]}, "run_times": {"this_property": ["r²SCAN single point, 2 runs (13 atoms): 6 s (50 k-points) and 9 s (196 k-points) on 4 vCPUs (AMD EPYC).", "HSE06 single point with band energies (13 atoms, 25 k-points, bands at 4 k-points): 12 s on 16 vCPUs (AMD EPYC).", "r²SCAN+SOC single point with band energies (13 atoms, 50 k-points, with a search for the band edges over many further k-points): 8 s on 16 vCPUs (AMD EPYC).", "r²SCAN+SOC single point with independent-particle optics (13 atoms, 108 k-points, 6,912-point k-mesh for the optics, 88 empty bands): 17 min on 32 vCPUs (AMD EPYC).", "r²SCAN single point with independent-particle optics (13 atoms, 108 k-points, 6,912-point k-mesh for the optics, 44 empty bands): 2.6 min on 16 vCPUs (AMD EPYC).", "r²SCAN single point with independent-particle optics (13 atoms, 108 k-points, 44 empty bands): 5.2 min on 4 vCPUs (AMD EPYC).", "Together these used 10 vCPU-hours."]}}